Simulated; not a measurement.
{"step": "SiH3Cl* → SiH2Cl* + H*", "covered_by": "C6H6*, 3 in the cell, or 1.7 a nm²", "abbreviations": {"C6H6": "benzene, C6H6"}, "face": "C54-TiSi₂(111)", "about": "Part of a network of reactions for the thermal atomic layer deposition of TiSi2 on itself. The slab was cut from the crystal at rev-vdW-DF2's lattice (a = 4.805, b = 8.267, c = 8.541 Å), and is 6.9 Å thick, with its lowest 42% of atoms held and Si outermost. In rev-vdW-DF2 it had the lowest surface energy of 26 endings of 9 low-index faces that aren't polar, each in its smallest cell, at chemical potentials midway between those of the film's equilibria with its two neighbouring solids. In rev-vdW-DF2's tests of this slab with Cl, CO and an adatom, a finer k-mesh than the energies' moved an energy of adsorption by up to 0.01 eV (1.1%), a wider cell (where the site was the same) by 0.006 eV (0.5%), and more held layers by 0.04 eV (3.5%), where the percentages are of those energies' mean size. The film is taken to be this form of the crystal, though it may grow in another, or be amorphous.", "method": "Plane-wave PAW DFT in our DFT code. rev-vdW-DF2 made the structures and vibrations, from starts that learned potentials proposed, and r²SCAN+rVV10, optB88-vdW and RPBE are single points on those structures. optB88-vdW is close kin to rev-vdW-DF2, so their agreement shows little. RPBE has no dispersion, so it binds large fragments too weakly, to the slab and to each other. A star marks what is adsorbed. Energies are electronic, with no zero-point energy unless they say so. PET-MAD ran with D3 dispersion. The slab is Ti32Si64, with its lowest 40 atoms held, in a cell of 1.82 nm² by 25 Å, with a dipole correction. Its k-mesh is 2×2 shifted for structures and 2×2 shifted for energies, which are extrapolated from a Gaussian smearing of 0.2 eV. Each energy had a search for lower electronic states. rev-vdW-DF2's also tested for a magnet, and the other methods have spin only where it found one. In a bond or a structure the slab's atoms are marked (s) and the layer's (l), and z is from the slab's highest atom under the layer alone. Atoms count as bonded within 1.22 times the sum of their covalent radii plus 0.1 Å, and hollows of different stacking aren't told apart. Wavenumbers are with the slab held still, so by the reduced mass the stretch of a bond to one of its atoms is too low, by up to about half where that atom is much the lighter. The layer is held still too, so the stretch of a heavy atom's bond to one of its light atoms can be several times too low. The layer's copies are spectators, and whatever the equation names is added to them. Every structure has that same count, which stay whole on the slab but are arranged anew, and its energy is taken against the layer alone, as its own search arranged it, which needn't be the lowest way. What is added can squeeze the spectators into the rest of a small cell, which can cost more than on a wide face at this coverage. Only a metal atom that is added, bare or in a complex, may bond to spectators, and not if one of its ligands is their like. Any other bond to one counts as another species, and so as another step. Whether such a layer would form, or last at a process's temperature, isn't tested here. Each reactant and product is at its lowest found, in a cell of its own with the whole layer. But SiH3Cl* was sought by landing the free molecule, so a lower form may lie behind a barrier. A path may pass through such a form, and the values still count from the given one.", "the_layer_alone_in_rev-vdW-DF2": {"copies_by_their_bonds": {"no bond to the slab": 3}}, "search": "The learned potential PET-MAD began 18 scans and 40 guesses with the bonds half made, tried tops in 64 further arrangements of the spectators, and refined the lowest. DFT tried 3 of its lowest paths, and a lower one may exist. Moves between sites, of the spectators too, are taken to be faster than the step.", "known_errors": ["Against 15 barriers of small molecules on Ru, Rh, Ir and NiAl, derived from measurements (three are those of functionals that match molecular beams, one of them RPBE), the mean absolute error was 0.41 eV (46% of the mean size) in rev-vdW-DF2, 0.50 (55%) in r²SCAN+rVV10, 0.35 (39%) in optB88-vdW and 0.16 (18%) in RPBE. On average rev-vdW-DF2 put the 7 from the gas 0.56 eV (77%) too low, the 5 splittings on the surface 0.29 eV (31%) too low and the 3 recombinations 0.28 eV (22%) too high. In rev-vdW-DF2, 29 differences between them of over 0.2 eV (0.87 on average) were 58% off, and 86% had the right sign. So rev-vdW-DF2 missed our pass mark (0.2 eV and 25%, with differences under 50% off and 85% right in sign). RPBE met it. Trends between faces are barely tested. No measured case had a halogen, a precursor or a large ligand, or was on Mo or a silicide.", "That check is of clean faces. Among spectators only two values were checked, water's binding among O on Ru and CO's barrier to burning among O on Rh (with 0.44 of a layer, against the measured 0.5), and the mean absolute error was 0.18 eV (20% of the mean size) in rev-vdW-DF2, 0.33 (37%) in r²SCAN+rVV10, 0.18 (21%) in optB88-vdW and 0.27 (30%) in RPBE. These are too few for a pass.", "A lower arrangement may exist. A fragment that is no step's reactant has seldom had such a start.", "Of 161 random states and tops on covered faces, a search twice as long from another seed found one lower by over 0.1 eV for 29 (18%), by 1.12 eV at most, and only a higher one for 25. It found one for 1 of the 2 that had none.", "In 14 random cases with no spin in the narrower cells, VASP's r²SCAN+rVV10 gave the saddles' heights over their two ends within 0.008 eV of this program's on average (1.0% of their mean size), and 0.04 eV at worst."], "outcome": "The top is a saddle that was converged on DFT's forces, with a negative curvature along its mode. DFT relaxations from its two sides gave the structures before and after it. Those could stop at 0.05 eV/Å, so either may be a shelf and no true minimum.", "top_above_the_reactants_eV": {"covered": {"rev-vdW-DF2": 0.03, "r²SCAN+rVV10": 0.06, "optB88-vdW": 0.02, "RPBE": 0.1, "range": "0.08 eV, of values near zero (0.04 eV without RPBE)"}}, "top_above_the_free_molecule_eV": {"covered": {"rev-vdW-DF2": -0.51, "r²SCAN+rVV10": -0.49, "optB88-vdW": -0.5, "RPBE": 0.37, "range": "0.88 eV, 188% of their mean size (0.02 eV without RPBE)", "signs": "differ, but only by RPBE's"}}, "top_above_the_products_eV": {"covered": {"rev-vdW-DF2": 0.53, "r²SCAN+rVV10": 0.53, "optB88-vdW": 0.54, "RPBE": 0.63, "range": "0.10 eV, 18% of their mean size (0.01 eV without RPBE)"}}, "reaction_energy_eV": {"covered": {"rev-vdW-DF2": -0.5, "r²SCAN+rVV10": -0.46, "optB88-vdW": -0.52, "RPBE": -0.53, "range": "0.07 eV, 14% of their mean size (0.06 eV without RPBE)", "signs": "agree"}}, "entrance": "PET-MAD pressed the molecule through the layer onto the slab and lifted it off in several ways, and DFT relaxed only the highest point of the lowest one or two, with the height of its centre held and springs that keep its bonds from stretching far, which can raise it. A point whose layer then moved by over 0.8 Å is passed over, so the easiest way in may be lower. It lay 5.3 Å from the slab, and at -0.21 eV against the free molecule in rev-vdW-DF2. So no clear barrier over the gas was seen, but the potential may hide one further in. The layer moved by up to 0.5 Å in that relaxation, so a point further in may lie higher.", "rates": {"about": "By transition-state theory, at kT/h over the highest in free energy of the top and the two sides, with no tunnelling, diffusion or count of equivalent paths. Where two fragments meet, a constant is per site, and is to be multiplied by both coverages. The adsorbate's atoms vibrate harmonically on a rigid slab, with imaginary modes and those under 50 cm⁻¹ raised to that, which understates the entropy of what is loosely bound. They leave out the layer's own vibrations and the entropy of its arrangements.", "°C": [200, 300, 400], "forward": {"rev-vdW-DF2_zero_point_change_to_the_top_eV": -0.04, "rev-vdW-DF2_prefactor_over_the_top_at_300_°C_per_s": "4.9e+12", "log10_rate_constant_per_s": {"rev-vdW-DF2": [12.7, 12.7, 12.8], "r²SCAN+rVV10": [12.3, 12.4, 12.5], "optB88-vdW": [12.8, 12.8, 12.8], "RPBE": [12.0, 12.1, 12.2], "range": [0.8, 0.7, 0.6], "range_without_RPBE": [0.5, 0.4, 0.3]}}, "backward": {"rev-vdW-DF2_zero_point_change_to_the_top_eV": -0.02, "rev-vdW-DF2_prefactor_over_the_top_at_300_°C_per_s": "6.2e+12", "log10_rate_constant_per_s": {"rev-vdW-DF2": [7.3, 8.3, 9.0], "r²SCAN+rVV10": [7.4, 8.3, 9.0], "optB88-vdW": [7.2, 8.2, 8.9], "RPBE": [6.3, 7.4, 8.3], "range": [1.1, 0.9, 0.7], "range_without_RPBE": [0.2, 0.1, 0.1]}}, "from_the_gas": {"about": "Of an ideal gas that is trapped at every collision, and then either leaves or takes this step, on 15 sites a nm². It assumes a free way to where the path begins, which may be a ready hole in the layer, so the real chance may be orders of magnitude lower.", "collisions_per_site_and_s_at_10_Pa": [9900.0, 9000.0, 8300.0], "log10_chance_per_collision_if_the_way_in_is_free": {"rev-vdW-DF2": [0.0, 0.0, -0.1], "r²SCAN+rVV10": [0.0, 0.0, -0.1], "optB88-vdW": [0.0, 0.0, -0.1], "RPBE": [-7.3, -6.5, -5.9], "range": [7.3, 6.5, 5.8], "range_without_RPBE": [0.0, 0.0, 0.0]}}}, "in_rev-vdW-DF2": {"apart": {"SiH3Cl*": "Si to 1 Si and 1 Ti; H to 1 Ti", "H*": "H to 1 Si and 1 Ti", "SiH2Cl*": "Si to 2 Si and 1 Ti"}, "along_the_path": {"before": {"eV_against_the_top_on_the_structures_mesh": -0.02, "parting_Si1–H2_Å": 1.74, "bonded": "Si to 1 Si and 1 Ti; H to 1 Ti"}, "top": {"eV_against_the_top_on_the_structures_mesh": 0.0, "parting_Si1–H2_Å": 2.22, "bonded": "Si to 2 Si and 1 Ti; H to 1 Si and 1 Ti"}, "after": {"eV_against_the_top_on_the_structures_mesh": -0.11, "parting_Si1–H2_Å": 2.67, "bonded": "Si to 2 Si and 1 Ti; H to 1 Si and 2 Ti"}}, "at_the_top": {"bonds_to_the_slab_Å": {"Si1–Ti(s)": [2.67], "Si1–Si(s)": [2.75, 2.86], "H2–Si(s)": [1.66], "H2–Ti(s)": [1.84]}, "own_bonds_Å": {"Si1–H3": 1.5, "Si1–H4": 1.5, "Si1–Cl5": 2.17}, "bader_charge_e": -0.91, "bader_charges_e": {"Si1": 1.72, "H2": -0.58, "H3": -0.64, "H4": -0.65, "Cl5": -0.76}, "work_function_eV": {"the_layer_alone": 4.35, "with_it": 4.66}, "wavenumbers_cm-1": "219i 61 63 121 134 224 385 405 716 779 863 1191 1298 2064 2077", "to_the_nearest_spectators_Å": ["H4–H(l) 2.49", "Cl5–H(l) 2.97", "Cl5–H(l) 3.06"], "structure_Å": "Si1 0.00 0.00 1.63; H2 1.59 0.87 0.36; H3 -0.39 1.15 2.51; H4 -0.93 -1.13 2.00; Cl5 1.80 -0.57 2.68; Ti(s) 0.24 0.90 -0.88; Si(s) 0.90 -1.46 -0.66; Si(s) -2.13 0.44 -0.06; Si(s) 2.43 2.28 0.04; H(l) -3.05 -2.28 2.59; H(l) 1.53 -3.49 3.19; H(l) 1.75 2.46 3.14"}}, "notes": ["On the clean face's lowest proposed path DFT found no saddle, as it only falls towards the products, so there is no top to compare.", "Some of the clean face's values are from a cell of another width.", "In RPBE the reactant lies above the free molecule at this structure, so barriers and rates from that state mean little there."], "doubts": ["Some of these results are doubtful; see the notes after them."], "notes_on_the_results": {"doubts": ["SiH3Cl* has a pose 0.17 eV lower in rev-vdW-DF2 that counts as broken, though its Si–H distance is only 2.01 Å, so its energy depends on where a bond is taken to end.", "In rev-vdW-DF2 4 of 6 starts of SiH3Cl* didn't stay as they were. The lowest of those became SiH2Cl* + H*, 0.17 eV below the given state, which may be short-lived."]}, "run_times": ["a search for a fragment's layers with the learned potential PET-MAD (192 atoms): 5,663 s on 16 vCPUs (AMD EPYC).", "anneals by molecular dynamics, and relaxations with a learned potential, and not DFT (132 atoms): 143 s on one shared H100.", "relaxations with a learned potential, and not DFT (132 atoms): 3 s on one shared H100.", "rev-vdW-DF2 relaxation of a slab in our DFT code, 4 runs (132 atoms): 192 to 464 s each on 16 vCPUs (AMD EPYC).", "rev-vdW-DF2 single point on a slab in our DFT code, with a search for lower electronic states, 3 runs (132 to 137 atoms): 32 to 676 s each on 16 vCPUs (AMD EPYC, Intel Xeon).", "a search for a fragment's poses with the learned potential PET-MAD (101 atoms): 320 s on 16 vCPUs (AMD EPYC).", "a search for a step's saddles with the learned potential PET-MAD, 2 runs (101 to 137 atoms): 604 to 1,668 s each on 16 vCPUs (AMD EPYC).", "a search for a fragment's poses among spectators with the learned potential PET-MAD (137 atoms): 1,177 s on 16 vCPUs (AMD EPYC).", "rev-vdW-DF2 search for a saddle and its ends in our DFT code, with the learned potential PET-MAD choosing the steps (137 atoms): 906 s on 16 vCPUs (AMD EPYC).", "r²SCAN+rVV10 single point on a slab in our DFT code, with a search for lower electronic states, 2 runs (132 to 137 atoms): 161 s each on 16 vCPUs (AMD EPYC, Intel Xeon).", "optB88-vdW single point on a slab in our DFT code, with a search for lower electronic states, 2 runs (132 to 137 atoms): 43 to 52 s each on 16 vCPUs (AMD EPYC).", "RPBE single point on a slab in our DFT code, with a search for lower electronic states, 2 runs (132 to 137 atoms): 33 to 50 s each on 16 vCPUs (AMD EPYC).", "rev-vdW-DF2 force constants of an adsorbate by finite differences in our DFT code (137 atoms): 498 s on 16 vCPUs (AMD EPYC)."]}